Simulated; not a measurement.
{"formula": "Hf3Pd3Al2", "space_group": "P6_3/mcm", "property": "electric field gradients and quadrupole couplings", "method": {"name": "r²SCAN", "program": "our DFT code", "known_error": "In our tests on 74 crystals, 83 quadrupole couplings of various elements lay typically 10% from the measured ones, and within 25% four times in five, though small ones can be far off."}, "notes": ["The gradients are for atoms at rest. Vzz is the tensor's principal value of largest size. A coupling is the size of eQVzz/h, for the isotope's tabulated quadrupole moment Q (Stone, IAEA, INDC(NDS)-0833, 2021).", "Spin–orbit coupling is left out, which can move the gradients at and beside Hf. In our tests it moved some heavy elements' by next to nothing, and Bi's in Bi₂Se₃ by over half.", "The gradient at Pd is what is left of large parts that cancel. In our repeats of gradients over 0.3 × 10²¹ V/m² that passed our other checks, our DFT code's and VASP's sizes differed by over a quarter at 3 of 36 sites of Pd and 12 of 55 of Pt."], "caution": "Some of these results are doubtful; see the notes after them.", "values": {"sites": {"Hf": {"Vzz_1e21_V_per_m2": -7.92, "asymmetry": 0.48, "isotope": "177Hf", "quadrupole_coupling_size_MHz": 646, "highest_NQR_line_MHz": 135}, "Pd": {"Vzz_1e21_V_per_m2": 1.36, "asymmetry": 0.61, "isotope": "105Pd", "quadrupole_coupling_size_MHz": 21.7, "highest_NQR_line_MHz": 6.13}, "Al": {"Vzz_1e21_V_per_m2": -0.12, "asymmetry": 0.0, "Vzz_axis": "along c (towards a neighbouring Al)", "isotope": "27Al", "quadrupole_coupling_size_MHz": 0.42, "highest_NQR_line_MHz": 0.126}}}, "structure": {"cell": {"a": 7.85, "c": 5.222}, "sites": [["Hf", "6g", 0.2492, 0, 0.25], ["Pd", "6g", 0.5969, 0, 0.25], ["Al", "4d", "1/3", "2/3", 0]], "relaxed_in": "r²SCAN", "starting_structure": "a calculated one from the Alexandria database"}, "ground_state": {"method": "r²SCAN", "program": "our DFT code", "energy_above_hull_meV_per_atom": 5, "magnetic_order": "none"}, "notes_on_the_results": {"notes": ["At Al, a coarser mesh of k-points changes the gradient by 12%.", "By Löwdin's projections, Al's p orbital along the axis of Vzz holds 0.78 electrons, and the two across it 0.88 each on average. These counts move charge from anions to cations, so they compare only between sites with like neighbours, and to about 0.03 electron. In our tests an imbalance of under 0.2 electron followed the gradient poorly.", "At Hf and Pd, a coarser mesh of k-points may change the gradient by up to a quarter, or by 0.04 × 10²¹ V/m² where it is small."]}, "run_times": {"this_property": ["Our DFT code, r²SCAN single point with electric field gradients (16 atoms, 768 k-points): 18 s on 16 vCPUs (AMD EPYC).", "Our DFT code, r²SCAN single point with electric field gradients (16 atoms, 490 k-points): 39 s on 4 vCPUs (AMD EPYC).", "Our DFT code, r²SCAN single point (16 atoms, 490 k-points): 55 s on 4 vCPUs (AMD EPYC).", "Together these used 11 vCPU-minutes."]}}